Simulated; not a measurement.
{"what": "The passage of one Ne atom from the gas through graphene with a six-atom hole (one ring).", "series": ["Gases through graphene with a six-atom hole (one ring) (the gas changes)", "Ne through openings in graphene (the opening changes)", "Ne through sheets with a six-atom hole (one ring) (the sheet changes)"], "method": "Plane-wave PAW DFT in VASP 6.6.1, with Gaussian smearing of 0.05 eV, and a correction of the energy for the cell's dipole. Structures, and every value that names no other method, are from r²SCAN+rVV10 on a shifted 2×2 k-mesh, at its own lattice constant. Structures, paths and vibrations are on quicker settings (450 eV, coarser grids and softer datasets), and the values under energies are single points at 500 eV. At each minimum and top the next lower total moment was tried too. So was the next higher, if the free guest and the empty sheet have that much, if moments were opposed, or if the gap for turning a spin was under 1.2 eV. Where a low-lying state had two or more unpaired electrons on separate atoms, one start with those opposed was tried as well. The values of HSE06+D3(BJ), rev-vdW-DF2, RPBE+D3(0) are single points at those structures, from r²SCAN+rVV10's lowest spin state and any of another total within 0.4 eV, and not their own minima or saddles. D3 is added by the library dftd3, with no three-body term. Each value under energies includes the change that r²SCAN+rVV10 gave on a shifted 4×4 k-mesh. The periodic cell is neutral, with one guest, and the sheet free-standing, with no substrate or field. Spin is collinear, with no spin–orbit coupling. Energies are static, with no zero-point or thermal terms, except where they say so.", "search": "The learned potential PET-MAD-S 1.6 proposed the structures. It relaxed the gas from 36 random places and turns within the sheet, each at a fixed height and within 3.0 Å of the defect's middle, and from ten above it. From 1 of the lowest of those in which the gas and the sheet stayed whole, it pulled the gas out to both sides, which gave 1 whole way through. r²SCAN+rVV10 followed the lowest from end to end, by our own optimiser: each image was relaxed across the path, with a spring to its proposed place, and the saddles of any highest humps were then converged with no spring. A saddle's order was tested only in the gas's own vibrations. Minima were relaxed in r²SCAN+rVV10 with every atom free and the cell fixed. No way was tried on which the gas comes out in pieces or changes atoms with the sheet, and reactions weren't searched for, so a lower route or minimum may exist.", "lab_check": "This kind missed four of its five marks against measurements, in r²SCAN+rVV10, one of them only for want of two rates. The barriers out of bilayer silica's cage for Ar, Kr and Xe are 1% under, 11% over and 22% over those that we infer from release temperatures on Ru (Zhong et al., Adv. Funct. Mater. 29, 1806583), so their rise from Ar to Xe is 57% too steep. Ten wells on graphene are 19% deeper in all than values scaled from graphite's, and neon's twice as deep. Three wells' heights are within 4%. Of twelve measured limits on rates through perfect sheets, ten are met, and for two we have no rate. We found no measured barrier for a known vacancy, boundary or hole, so those are unchecked.", "known_errors": "The search can miss a lower path or minimum. Eight random cases were searched again, harder and from another seed: seven gave the same within 2 meV, and one a top 16% higher. In cells 1.8 times as large, three cases on graphene and h-BN had tops and wells within 7%. The other functionals are at the main one's lattice constant, so part of their spread is strain. In graphene and h-BN, RPBE gains about 0.8 eV for each Å by which the sheet's bonds lengthen in all, which can be most of a low barrier, and rev-vdW-DF2 a third of that. On the chalcogenides that turns the relaxations' noise into up to 0.01 eV, or all of helium's well. ", "definitions": "Energies count from the free, relaxed gas and the empty sheet, unless they say otherwise. The path runs from above the sheet to below it. A height is that of the gas's centre of mass over the sheet's middle plane, as that lies about the opening. A well is a minimum in which the gas is whole, and none of its atoms lies within 1.2 times their covalent radii's sum of one of the sheet's. A minimum that fails that test counts as bonded, but for a noble gas's. The energy that is simply called the well's is that of the lowest before the path's first hump, or where the faces are alike, of any deeper one after its last, whose mirror image would come first. One within the opening is any between the first and last humps, and can lie outside the sheet. The contacts are the shortest, and the tightest for the atoms' covalent radii, and needn't be whole shells. An element's widening is the mean move, away from the gas and within the sheet's plane, of its atom that is nearest to the gas and any up to 0.3 Å further.", "empty_sheet": {"cell": "C66", "lattice_constant_A": 2.456, "faces_are_alike": true, "widest_straight_channel_radius_to_the_nuclei_A": 2.92, "buckling_A": 0.0, "cell_moment_muB": 0, "largest_opposed_moments_in_the_atoms'_spheres_muB": {"r²SCAN+rVV10": [0.58, -0.58], "HSE06+D3(BJ)": [0.58, -0.58], "rev-vdW-DF2": [0.51, -0.51], "RPBE+D3(0)": [0.52, -0.52]}, "about": "It was relaxed from the lowest form that an earlier search, in our DFT code, had found from starts near the plain cut. One whose atoms have hopped to other sites could be lower.", "largest_move_as_the_opening_relaxed_A": 0.09}, "free_gas": {"moment_muB": 0}, "energies": {"top_over_the_free_gas_eV": {"r²SCAN+rVV10": 0.068, "HSE06+D3(BJ)": 0.109, "rev-vdW-DF2": 0.158, "RPBE+D3(0)": 0.173}, "well_over_the_free_gas_eV": {"r²SCAN+rVV10": -0.061, "HSE06+D3(BJ)": -0.042, "rev-vdW-DF2": -0.038, "RPBE+D3(0)": -0.045}, "top_over_the_well_eV": {"r²SCAN+rVV10": 0.129, "HSE06+D3(BJ)": 0.152, "rev-vdW-DF2": 0.196, "RPBE+D3(0)": 0.218}}, "agreement": {"top_over_the_free_gas": "The 4 functionals span 0.10 eV (154% of r²SCAN+rVV10's value), and agree on the sign.", "well_over_the_free_gas": "The 4 functionals span 0.023 eV (38% of r²SCAN+rVV10's value), and agree on the sign."}, "the_gas's_vibrations_per_cm": {"about": "Harmonic, with the sheet held still, and negative where imaginary. Those under about 100 are within the noise.", "at_the_top": [88, 124], "along_the_path": -30}, "what_zero_point_energy_would_add_to_the_top_eV": 0.013, "rates": {"about": "Passages a second through one opening, from the gas at 1 bar, by harmonic transition-state theory with no tunnelling: the prefactor times exp(−top/kT). The prefactor has the ideal gas's free energy, and its vibrations and zero-point energy, free and at the top, with the sheet held still and soft or imaginary modes taken as at least 50 cm⁻¹. It counts one saddle, however many alike there are, and assumes that the opening is empty, so it's rough, by a factor of ten or more. A method whose rate would exceed that at which the gas arrives at the channel is left out.", "at_25_C": {"the_gas's_entropy_J_per_mol_K": 146, "log10_of_arrivals_per_s": 9.0, "log10_of_the_prefactor_per_s": 6.8, "log10_of_the_rate_per_s": {"r²SCAN+rVV10": 5.7, "HSE06+D3(BJ)": 5.0, "rev-vdW-DF2": 4.1, "RPBE+D3(0)": 3.9}, "spread_in_decades": 1.8}, "at_400_C": {"the_gas's_entropy_J_per_mol_K": 163, "log10_of_arrivals_per_s": 8.8, "log10_of_the_prefactor_per_s": 7.0, "log10_of_the_rate_per_s": {"r²SCAN+rVV10": 6.5, "HSE06+D3(BJ)": 6.2, "rev-vdW-DF2": 5.8, "RPBE+D3(0)": 5.7}, "spread_in_decades": 0.8}}, "well_before_the_top": {"height_A": 1.88, "from_the_axis_A": 0.02, "closest_contacts_A": ["Ne to C 3.46", "Ne to C 3.47", "Ne to C 3.47", "Ne to C 3.49", "Ne to C 3.49", "Ne to C 3.50"], "bader_charge_e": -0.02, "largest_move_of_a_sheet_atom_A": 0.01, "cell_moment_muB": 0, "largest_opposed_moments_in_the_atoms'_spheres_muB": {"r²SCAN+rVV10": [0.58, -0.58], "HSE06+D3(BJ)": [0.58, -0.58], "rev-vdW-DF2": [0.52, -0.52], "RPBE+D3(0)": [0.52, -0.52]}}, "top_of_the_path": {"height_A": 0.04, "from_the_axis_A": 0.0, "closest_contacts_A": ["Ne to C 2.93", "Ne to C 2.93", "Ne to C 2.93", "Ne to C 2.93", "Ne to C 2.93", "Ne to C 2.93"], "bader_charge_e": -0.04, "widening_A": {"C": 0.01}, "largest_move_of_a_sheet_atom_A": 0.01, "cell_moment_muB": 0, "largest_opposed_moments_in_the_atoms'_spheres_muB": {"r²SCAN+rVV10": [0.59, -0.59], "HSE06+D3(BJ)": [0.59, -0.59], "rev-vdW-DF2": [0.53, -0.53], "RPBE+D3(0)": [0.53, -0.53]}, "energy_of_deforming_the_sheet_alone_eV": 0.0}, "path": {"about": "In r²SCAN+rVV10 on the quicker settings and the coarser mesh, with the smearing's entropy. Here energies count from the first image, in which the gas is already near the sheet, at about -0.03 eV from the free gas. The images include the saddles that were climbed. The others are only roughly relaxed, on springs, and can lie a few per cent over those. Of two humps that mirror each other only one was climbed.", "images_height_A": [3.0, 2.45, 1.9, 1.36, 0.82, 0.04, -0.82, -1.36, -1.9, -2.45, -3.0], "images_eV": [0.0, -0.02, -0.03, -0.01, 0.04, 0.1, 0.04, -0.01, -0.03, -0.02, 0.0], "saddles": [{"height_A": 0.04, "eV": 0.1}]}, "structures": {"about": "Cartesian positions in Å, from r²SCAN+rVV10, of the guest and then of 24 of the sheet's atoms about its way.", "cell": [[14.737, 0.0, 0.0], [-7.368, 12.762, 0.0], [0.0, 0.0, 14.0]], "empty": ["C -1.22 3.55 0.00", "C 0.00 2.92 0.00", "C 2.46 -2.83 0.00", "C 3.69 -3.55 0.00", "C 2.53 -1.46 0.00", "C 2.53 1.46 0.00", "C 3.68 0.71 0.00", "C 1.22 3.55 0.00", "C 2.46 2.83 0.00", "C 3.68 -0.71 0.00", "C 4.92 -1.42 0.00", "C 4.92 1.42 0.00", "C -3.69 -3.55 0.00", "C -3.68 0.71 0.00", "C -1.23 -4.97 0.00", "C -2.46 -2.83 0.00", "C -1.22 -3.55 0.00", "C -3.68 -0.71 0.00", "C -2.53 -1.46 0.00", "C -2.53 1.46 0.00", "C -2.46 2.83 0.00", "C 1.23 -4.97 0.00", "C 0.00 -2.92 0.00", "C 1.22 -3.55 0.00"], "well_before_the_top": ["Ne 0.02 -0.01 1.88", "C -1.22 3.55 0.00", "C 0.00 2.92 0.00", "C 2.46 -2.83 -0.01", "C 3.69 -3.55 0.00", "C 2.53 -1.46 -0.01", "C 2.53 1.46 -0.01", "C 3.68 0.71 0.00", "C 1.22 3.55 0.00", "C 2.46 2.83 0.00", "C 3.68 -0.71 0.00", "C 4.92 -1.42 0.00", "C 4.92 1.42 0.00", "C -3.69 -3.55 0.00", "C -3.68 0.71 0.00", "C -1.23 -4.97 0.00", "C -2.46 -2.83 0.00", "C -1.22 -3.55 0.00", "C -3.68 -0.71 0.00", "C -2.53 -1.46 -0.01", "C -2.53 1.46 0.00", "C -2.46 2.83 0.00", "C 1.23 -4.97 0.00", "C 0.00 -2.92 -0.01", "C 1.22 -3.55 -0.01"], "top_of_the_path": ["Ne 0.00 0.00 0.04", "C -1.22 3.55 0.00", "C 0.00 2.93 -0.01", "C 2.46 -2.84 0.00", "C 3.69 -3.55 0.00", "C 2.54 -1.46 0.00", "C 2.54 1.47 -0.01", "C 3.69 0.71 0.00", "C 1.22 3.55 0.00", "C 2.46 2.84 0.00", "C 3.69 -0.71 0.00", "C 4.92 -1.42 0.00", "C 4.92 1.42 0.00", "C -3.69 -3.55 0.00", "C -3.69 0.71 0.00", "C -1.23 -4.97 0.00", "C -2.46 -2.84 0.00", "C -1.22 -3.55 0.00", "C -3.69 -0.71 0.00", "C -2.54 -1.47 -0.01", "C -2.54 1.47 -0.01", "C -2.46 2.84 0.00", "C 1.23 -4.97 0.00", "C 0.00 -2.93 -0.01", "C 1.23 -3.55 0.00"]}, "run_times": ["r²SCAN+rVV10 relaxations of the perfect sheet's unit in VASP, at eight lattice constants (2 atoms): 292 s on 8 vCPUs (AMD EPYC).", "r²SCAN+rVV10 relaxation in VASP, with any trials of other spin states, 5 runs (66 to 67 atoms): 1,151 to 6,075 s each on 16 vCPUs (AMD EPYC).", "a search for resting places and paths, by the learned potential PET-MAD-S 1.6 (67 atoms): 146 s on 8 vCPUs (Intel Xeon).", "r²SCAN+rVV10 relaxation of one image across its path, in VASP, 12 runs (67 atoms): 373 to 1,558 s each on 16 vCPUs (AMD EPYC, Intel Xeon).", "r²SCAN+rVV10 search for a saddle in VASP, with the guest's vibrations and any trials of other spin states there (67 atoms): 3,836 s on 16 vCPUs (Intel Xeon).", "single points in VASP, with any trials of other spin states, by r²SCAN+rVV10, rev-vdW-DF2, RPBE+D3(0), 3 runs (66 to 67 atoms): 6,444 to 8,242 s each on 16 vCPUs (AMD EPYC).", "single points in VASP, with any trials of other spin states, by r²SCAN+rVV10, HSE06+D3(BJ), 3 runs (66 to 67 atoms): 2,584 to 5,321 s each on 32 vCPUs (AMD EPYC, Intel Xeon).", "single points in VASP, with any trials of other spin states, by r²SCAN+rVV10 (66 atoms): 1,762 s on 16 vCPUs (AMD EPYC).", "single points in VASP, with any trials of other spin states, by r²SCAN+rVV10, rev-vdW-DF2, RPBE+D3(0) (1 atoms): 257 s on 8 vCPUs (AMD EPYC).", "single points in VASP, with any trials of other spin states, by r²SCAN+rVV10, HSE06+D3(BJ) (1 atoms): 100 s on 8 vCPUs (AMD EPYC).", "single points in VASP, with any trials of other spin states, by r²SCAN+rVV10 (1 atoms): 58 s on 8 vCPUs (AMD EPYC)."]}